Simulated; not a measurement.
{"step": "Ru(C2H5)F4* → RuF4* + C2H5*", "face": "RuAl(110)", "about": "Part of a network of reactions for the thermal atomic layer deposition of RuAl on itself. The slab was cut from the crystal at rev-vdW-DF2's lattice (a = 2.993 Å), and is 6.3 Å thick, with its lowest 50% of atoms held and Al and Ru outermost. In rev-vdW-DF2 its surface energy is 42% above that of the lowest face that was tried, (100), at chemical potentials midway between those of the film's equilibria with its two neighbouring solids. In rev-vdW-DF2's tests of this slab with Cl, CO and an adatom, a finer k-mesh than the energies' moved an energy of adsorption by up to 0.007 eV (0.4%), a wider cell (where the site was the same) by 0.01 eV (0.6%), and more held layers by 0.05 eV (2.7%), where the percentages are of those energies' mean size. The clean slab has no moment in rev-vdW-DF2, but r²SCAN+rVV10 has a magnetic state that is 1 meV an atom lower, which isn't used.", "method": "Plane-wave PAW DFT in our DFT code. rev-vdW-DF2 made the structures and vibrations, from starts that learned potentials proposed, and r²SCAN+rVV10, optB88-vdW and RPBE are single points on those structures. optB88-vdW is close kin to rev-vdW-DF2, so their agreement shows little, and RPBE has no dispersion, so it binds large fragments too weakly. A star marks what is adsorbed. Each fragment is alone in its cell on a clean face, where a film that grows is crowded and rough. Energies are electronic, with no zero-point energy unless they say so. The slab is Al32Ru32, with its lowest 32 atoms held, in a cell of 1.01 nm² by 25 Å, with a dipole correction. Its k-mesh is 2×2 shifted for structures and 3×3 for energies, which are extrapolated from a Gaussian smearing of 0.2 eV. Each energy had a search for lower electronic states. rev-vdW-DF2's also tested for a magnet, and the other methods have spin only where it found one. Wavenumbers are with the slab held still, so by the reduced mass the stretch of a bond to one of its atoms is too low, by up to about half where that atom is much the lighter. Reactants and products are each at their lowest found, and apart, from runs that aren't among those timed here. Atoms count as bonded within 1.22 times the sum of their covalent radii plus 0.1 Å, and hollows of different stacking aren't told apart.", "search": "The learned potential PET-MAD began 36 scans and 80 guesses with the bonds half made, and refined the lowest, which it also tried at 24 other places. Another learned potential climbed from 32 copies of the lowest tops. A second search began from a low pose of Ru(C2H5)F4* that DFT had relaxed. DFT tried 4 of the lowest paths, and a lower one may exist. Moves between sites and conformers are taken to be faster than the step. One calculator jumped between all these structures, which is the likely cause of any warning on its trajectory's energy.", "known_errors": ["Against 15 barriers of small molecules on Ru, Rh, Ir and NiAl, derived from measurements (three are those of functionals that match molecular beams, one of them RPBE), the mean absolute error was 0.41 eV (46% of the mean size) in rev-vdW-DF2, 0.50 (55%) in r²SCAN+rVV10, 0.35 (39%) in optB88-vdW and 0.16 (18%) in RPBE. On average rev-vdW-DF2 put the 7 from the gas 0.56 eV (77%) too low, the 5 splittings on the surface 0.29 eV (31%) too low and the 3 recombinations 0.28 eV (22%) too high. In rev-vdW-DF2, 29 differences between them of over 0.2 eV (0.87 on average) were 58% off, and 86% had the right sign. So rev-vdW-DF2 missed our pass mark (0.2 eV and 25%, with differences under 50% off and 85% right in sign). RPBE met it. Trends between faces are barely tested. No measured case had a halogen, a precursor or a large ligand, or was on Mo or a silicide.", "In all 26 whole reactions that were checked against tabulated enthalpies (of metal halides, carbonyls and RuO₄), all four methods put the way from the gaseous precursor to the film too far uphill, by a mean 1.6 to 1.9 eV a molecule (47% to 57% of the mean size). Their spread doesn't show this error, and how it's shared among the steps is unknown.", "A random 162 steps were searched again on PET-MAD alone, about three times as hard and from another seed. In rev-vdW-DF2 its top was over 0.1 eV lower (about 14% of a typical barrier) in 24, and that much higher in 11. Only 10 of the lower ones were converged saddles that lead to the products, and those were at most 0.5 eV lower.", "As a test of the program alone, VASP made r²SCAN+rVV10 single points on the same structures for 1099 steps of smaller fragments without spin. Its barriers differed from our DFT code's by a mean 0.004 eV (0.6% of their mean size), and by at most 0.03."], "outcome": "On the lowest proposed path DFT couldn't converge this step's saddle, so the barrier is only an estimate, which may be too high or too low. The top is no stationary point: DFT relaxed it with its reacting coordinates held where PET-MAD's path was highest, and with springs on any other bond within the adsorbate that was about to part. Its distances from the slab were held too, as a first relaxation slid away from that point or was otherwise unsound. ", "reaction_energy_eV": {"rev-vdW-DF2": -0.41, "r²SCAN+rVV10": -0.45, "optB88-vdW": -0.25, "RPBE": -0.12, "range": "0.33 eV, 107% of their mean size (0.20 eV without RPBE)", "signs": "agree"}, "in_rev-vdW-DF2": {"apart": {"Ru(C2H5)F4*": "Ru to 2 Al and 1 Ru; F to 1 Al (×4)", "RuF4*": "Ru to 4 Al and 1 Ru; F to 1 Al (×4)", "C2H5*": "C to 1 Al and 2 Ru; H to 1 Ru (×2); C to 1 Ru"}, "at_the_top": {"bonds_to_the_slab_Å": {"Ru1–Ru(s)": [2.31], "Ru1–Al(s)": [3.16], "F9–Al(s)": [1.81], "F10–Al(s)": [1.88], "F11–Al(s)": [1.88], "F12–Al(s)": [1.81]}, "own_bonds_Å": {"C2–C5": 1.48, "Ru1–F9": 2.15, "Ru1–F10": 2.08, "Ru1–F11": 2.09, "Ru1–F12": 2.17}, "bader_charge_e": -2.16, "bader_charges_e": {"Ru1": 0.99, "C2": -0.08, "C5": 0.04, "F9": -0.82, "F10": -0.79, "F11": -0.79, "F12": -0.82}, "work_function_eV": {"clean": 4.91, "with_it": 4.5}, "d_band_centre_of_the_bonded_atoms_when_clean_eV": -0.83, "largest_move_of_a_slab_atom_Å": 0.31, "wavenumbers_cm-1": "120i 42 63 72 80 120 135 156 184 203 220 251 268 288 294 305 311 368 375 399 401 520 797 835 957 1072 1158 1328 1353 1400 1428 2720 2870 2974 3038 3087"}}, "notes_on_the_results": {"doubts": ["RuF4* has a moment, but r²SCAN+rVV10 would make the whole slab a magnet. So that method ran without spin, and its energy includes rev-vdW-DF2's change with spin, of -0.00 eV."]}, "run_times": ["a search for a fragment's poses with the learned potential PET-MAD (76 atoms): 549 s on 16 vCPUs (AMD EPYC).", "a search for a step's saddles with the learned potential PET-MAD, 2 runs (76 atoms): 2,105 to 3,381 s each on 16 vCPUs (AMD EPYC, Intel Xeon).", "rev-vdW-DF2 search for a saddle and its ends in our DFT code, with the learned potential PET-MAD choosing the steps, 3 runs (76 atoms): 478 to 3,516 s each on 16 vCPUs (AMD EPYC, Intel Xeon).", "rev-vdW-DF2 relaxation of a slab in our DFT code (64 atoms): 22 s on 16 vCPUs (AMD EPYC).", "rev-vdW-DF2 single point on a slab in our DFT code, with a search for lower electronic states, 3 runs (64 to 76 atoms): 15 to 615 s each on 16 vCPUs (AMD EPYC, Intel Xeon).", "r²SCAN+rVV10 single point on a slab in our DFT code, with a search for lower electronic states, 2 runs (64 to 76 atoms): 202 to 240 s each on 16 vCPUs (Intel Xeon).", "optB88-vdW single point on a slab in our DFT code, with a search for lower electronic states, 2 runs (64 to 76 atoms): 29 to 62 s each on 16 vCPUs (AMD EPYC).", "RPBE single point on a slab in our DFT code, with a search for lower electronic states, 2 runs (64 to 76 atoms): 24 to 55 s each on 16 vCPUs (AMD EPYC, Intel Xeon).", "searches for saddles and their ends with a learned potential, and not DFT (76 atoms): 51 s on one shared H100.", "rev-vdW-DF2 relaxation of a held top in our DFT code, with the learned potential PET-MAD choosing the steps (76 atoms): 64 s on 16 vCPUs (AMD EPYC).", "rev-vdW-DF2 force constants of an adsorbate by finite differences in our DFT code, 2 runs (76 atoms): 561 to 743 s each on 16 vCPUs (Intel Xeon)."]}